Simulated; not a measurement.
{"series": "Crystals of Mo with 1 ligand bound by 1 Cl, 2 ligands bound by 1 N, 1 ligand bound by 2 N", "what_changes": "the ligands, or the crystal's form", "about": "These values are gathered from the members' own records, and the series may have further members that aren't given here. A pair of members is compared in the methods that have both. The methods disagree on it if two put it in opposite orders, each by more than any stated margin, and it's otherwise too close to tell if one is within that margin. Signs are counted likewise. A percentage is null where the mean size is within the margin. Agreement between methods doesn't show that they're right.", "quantities": [{"quantity": "the static energy of sublimation, in kJ/mol", "methods_and_checks": ["Plane-wave PAW DFT in VASP 6.6.1, at 520 eV, without spin–orbit coupling. rev-vdW-DF2 relaxed the crystal, with its cell and in its starting symmetry unless a mode at Γ proved clearly unstable, and the free molecule. r²SCAN-D4, r²SCAN+rVV10 and, in all but the dearest crystals, PBE0-D4 are single points on those structures. The compound is taken to stay this crystal and to evaporate whole: melting, other crystal forms, the loss of a ligand and decomposition weren't calculated, so a value doesn't show that it can be sublimed. In a check against measurements, rev-vdW-DF2 met our marks for enthalpies and temperatures, but missed our mark for changes between like compounds. They're mostly halides, carbonyls, cyclopentadienyls and β-diketonates, with no amide or alkoxide. Some vibrations, single points and gases' shapes were redone after its first scores. On 69 measured crystals the enthalpy's mean error was 13% in rev-vdW-DF2, 13% in r²SCAN-D4, 19% in r²SCAN+rVV10 and 11% in PBE0-D4, with biases of +8%, +3%, +17% and +3%. Part of that is the measurements', as two of one compound differ by 13% on average, in the 39 that have several. In rev-vdW-DF2 the change between 92 like pairs was off by 14 kJ/mol (81% of its mean size), with the right sign in 40 of the 53 changes of 10 kJ/mol or more. On 29, the kelvins at which a measured pressure is reached were off by 8%, 12%, 8% and 12%, in that order of methods, and the pressures by a mean 1.0, 1.6, 1.0 and 1.7 powers of ten. For the 16 metal-organics, hypothetical packings included, log10 of the calculated pressure over the measured one averaged +1.2, +1.9, +0.1 and +2.4, and 9 M(acac)3's entropies of sublimation were 12 to 20% too high, which r²SCAN+rVV10's high enthalpies offset. Hypothetical packings were off by 24% in 25 enthalpies and 15% in 6 temperatures, in rev-vdW-DF2. The worst temperature, ZrBr4's, was off by -44%."], "members": [{"member": "Mo(iPr-guan)(NtBu)2Cl (iPr-guan is CC(C)N=C(N(C)C)[N-]C(C)C; NtBu is CC(C)(C)[N-2]) in C2/c, hypothetical, packed as its analogue in COD 4001600", "rev-vdW-DF2": 133.3, "r²SCAN-D4": 118.0, "r²SCAN+rVV10": 136.9, "PBE0-D4": 112.5}, {"member": "Mo(C13H28N3)(NtBu)2Cl (C13H28N3 is CC(C)N=C([N-]C(C)C)N(C(C)C)C(C)C; NtBu is CC(C)(C)[N-2]) in P-1, hypothetical, packed as its analogue in COD 4340285", "rev-vdW-DF2": 139.2, "r²SCAN-D4": 120.6, "r²SCAN+rVV10": 142.1, "PBE0-D4": 114.8}], "agreement": {"margin": 2.0, "all methods": {"on_each_member's_sign": {"agree": 2, "disagree": 0}, "on_each_pair's_order": {"agree": 1, "disagree": 0}}, "r²SCAN-D4 against rev-vdW-DF2": {"on_each_member's_sign": {"agree": 2, "disagree": 0}, "on_each_pair's_order": {"agree": 1, "disagree": 0}, "mean_difference": -17.0, "mean_absolute_difference_as_percent_of_the_mean_size": 12.4, "mean_absolute_difference_in_changes_between_members_as_percent_of_their_mean_size": 55.9}, "r²SCAN+rVV10 against rev-vdW-DF2": {"on_each_member's_sign": {"agree": 2, "disagree": 0}, "on_each_pair's_order": {"agree": 1, "disagree": 0}, "mean_difference": 3.25, "mean_absolute_difference_as_percent_of_the_mean_size": 2.4, "mean_absolute_difference_in_changes_between_members_as_percent_of_their_mean_size": 11.9}, "PBE0-D4 against rev-vdW-DF2": {"on_each_member's_sign": {"agree": 2, "disagree": 0}, "on_each_pair's_order": {"agree": 1, "disagree": 0}, "mean_difference": -22.6, "mean_absolute_difference_as_percent_of_the_mean_size": 16.6, "mean_absolute_difference_in_changes_between_members_as_percent_of_their_mean_size": 61.0}}}]}